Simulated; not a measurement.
{"formula": "Hf2ZrO", "space_group": "Pnna", "property": "plasma frequency and Fermi velocity", "method": {"name": "r²SCAN", "program": "The DFT code and BoltzTraP2 26.3.1", "known_error": "In our tests on 28 metals, its plasma frequencies missed the measured ones by 13% in the median and were mostly too high, most of all in the magnets Fe and FeSn, at 1.7 and 2.6 times the measured."}, "notes": ["BoltzTraP2 interpolated the bands from 336 irreducible k-points. The sums over the Fermi surface are at 300 K, without spin–orbit coupling. The plasma frequency is Drude's, unscreened. All electrons are taken to have one mean free path λ, which isn't calculated. Correlations that make electrons heavier are left out."], "caution": "The crystal's structure or ground state is in some doubt; see the notes after the results.", "structure": {"cell": {"a": 5.562, "b": 5.134, "c": 9.788}, "sites": [["Hf", "8e", 0.0781, 0.2402, 0.0814], ["Zr", "4d", 0.5859, 0.25, 0.25], ["O", "4c", 0.25, 0, 0.5777]], "relaxed_in": "r²SCAN", "starting_structure": "a calculated one from the Alexandria database"}, "values": {"plasma_frequency_eV": 2.9, "rms_fermi_velocity_1e5_m_per_s": 3.64, "resistivity_times_mean_free_path_1e-16_ohm_m2": 22.4, "lowest_plasma_frequency_eV": 1.82, "highest_plasma_frequency_eV": 4.1, "resistivity_times_mean_free_path_along_best_axis_1e-16_ohm_m2": 11.9, "resistivity_times_mean_free_path_along_worst_axis_1e-16_ohm_m2": 47.2}, "ground_state": {"method": "r²SCAN", "program": "dft", "energy_above_hull_meV_per_atom": 15, "magnetic_order": "none"}, "notes_on_the_results": {"notes": ["The plasma frequency is 4.10 eV along b, 2.27 along c and 1.82 along a, with a root mean square of 2.90. On their own k-mesh, these sums have 0.42 states per eV and atom at the Fermi level.", "The resistivity times λ is 11.9 × 10⁻¹⁶ Ω m² along b, 34.6 along c and 47.2 along a, with a harmonic mean of 22.4.", "The remaining notes are on the crystal's structure and ground state.", "Another structure of this formula, one from Alexandria in space group Cc, lies 8 meV per atom below the crystal."]}, "run_times": {"this_property": ["r²SCAN single point with band energies, 5 runs (16 atoms, 180 k-points): from 21 s (bands at 60 k-points) to 47 s (bands at 320 k-points) on 16 vCPUs (AMD EPYC), summing to 2.8 min.", "BoltzTraP2, band interpolation and Boltzmann transport, 3 runs (16 atoms): from 3 s (8 bands, 60 irreducible k-points) to 4 s (10 bands, 336 irreducible k-points) on 4 vCPUs (AMD EPYC), summing to 10 s.", "Together these used 46 vCPU-minutes."]}}